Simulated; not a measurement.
{"formula": "Cu8Ge", "space_group": "I4/mmm", "property": "vacancy", "of": {"defect": "Cu vacancy", "site": ["Cu", "8h", 0.3318, 0.3318, 0], "charge": 0}, "method": {"name": "r²SCAN supercell, relaxed in a fixed cell", "program": "dft", "known_error": "In 25 pure metals the vacancy's energy was 0.3 eV from the measured one on average and up to 1.1 eV off; no alloy or metallic compound was checked, and of magnetic compounds only two oxides, whose O vacancies were 0.3 and 0.9 eV too high."}, "notes": ["It is in a supercell of 72 atoms that repeats every 10.6 Å.", "An element's sites are numbered in the order in which the structure lists them."], "caution": "Some of these results are doubtful; see the notes after them.", "values": {"formation_energy_with_its_atom_put_in_its_element_eV": 0.73, "the_same_with_no_atom_moved_eV": 0.79, "element_as": "fcc Cu (space group Fm-3m)", "change_of_net_moment_muB": 0.0}, "structure": {"cell": {"a": 7.614, "c": 3.675}, "sites": [["Cu", "8h", 0.3318, 0.3318, 0], ["Cu", "8i", 0.3355, 0, 0], ["Ge", "2a", 0, 0, 0]], "relaxed_in": "r²SCAN", "starting_structure": "a calculated one from the Alexandria database"}, "ground_state": {"method": "r²SCAN", "program": "dft", "energy_above_hull_meV_per_atom": 10, "magnetic_order": "none"}, "notes_on_the_results": {"notes": ["Of the sites that DFT relaxed, the cheapest is Cu1. The energy with no atom moved is rough, since it adds the gain by relaxing as found on the relaxation's coarser k-points.", "Relaxing moves the nearest atoms: 10 Cu by 0.02 Å inwards on average; 2 Ge by 0.05 Å inwards.", "The final run's finer k-points raised the vacancy's energy by 0.21 eV, which is included. A learned potential (PET-OMat) gave DFT its first guesses, and found no other low minimum by pushing the atoms around this vacancy. Also relaxed: Cu2, 0.38 eV higher (its largest move is Ge's 0.10 Å). That comparison is only on the relaxation's coarser k-points.", "The crystal lies above a mixture that has elemental Cu, so Cu's chemical potential in it may be above the element's, which would raise the energy by as much."]}, "run_times": {"this_property": ["The learned potential PET-OMat, relaxations of a supercell with a vacancy (71 atoms, 2 defect positions): 28 s on 16 vCPUs (AMD EPYC).", "r²SCAN relaxation in a fixed cell, 2 runs (16 k-points, 4 steps): 41 s (71 atoms) and 49 s (72 atoms) on 16 vCPUs (Intel Xeon).", "r²SCAN relaxation in a fixed cell (71 atoms, 16 k-points, 4 steps): 5 s on one H100 GPU.", "r²SCAN single point, 7 runs: from 16 s (9 atoms, 128 k-points) to 5.9 min (71 atoms, 16 k-points, spin-polarised) on 4 vCPUs, summing to 16 min.", "r²SCAN single point (71 atoms, 16 k-points, spin-polarised): 2.1 min on 16 vCPUs (Intel Xeon).", "r²SCAN single point (71 atoms, 192 k-points): 8 s on one H100 GPU.", "Together these used 2.2 vCPU-hours and 13 s of an H100.", "Its runs, timed or not, include those on the perfect crystal, but not any shared ones behind its element's energy."]}}